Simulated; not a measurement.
{"formula": "GaNb(PO4)2(SO4)", "space_group": "Cc", "property": "band gap under pressure", "method": {"name": "r²SCAN, from cells of slightly less and more volume with the shape and atoms relaxed, at 0 K", "program": "dft", "known_error": "In our tests of r²SCAN on nine mostly stiff crystals without moments, the gap's dE/d ln V was on average 1.0 eV from the measured one and its dE/dP 7 meV per GPa, though a soft crystal's error per GPa can be many times that."}, "notes": ["The remaining notes are on the crystal's structure and ground state.", "In a wide-gap oxide of Ti, V, Nb, Ta, Mo or W, the gap in r²SCAN is typically 0 to 15% below the measured edge of absorption, by our tests."], "caution": "Some of these results are doubtful; see the notes after them.", "structure": {"cell": {"a": 14.793, "b": 8.553, "c": 8.835, "beta": 124.46}, "sites": [["Ga", "4a", -0.0067, 0.2482, -0.0013], ["Nb", "4a", 0.2157, 0.2589, 0.644], ["P", "4a", 0.0944, 0.4709, 0.8119], ["P", "4a", 0.4637, 0.4081, 0.8041], ["S", "4a", 0.2527, 0.1081, 0.3243], ["O", "4a", 0.0393, 0.3662, 0.8701], ["O", "4a", 0.0178, 0.4278, 0.1504], ["O", "4a", 0.0705, 0.1703, 0.4668], ["O", "4a", 0.1493, 0.1725, 0.1762], ["O", "4a", 0.1833, 0.427, 0.4768], ["O", "4a", 0.1658, 0.3689, 0.7686], ["O", "4a", 0.2692, 0.1291, 0.5046], ["O", "4a", 0.2532, 0.0656, 0.8017], ["O", "4a", 0.3413, 0.1763, 0.32], ["O", "4a", 0.3668, 0.3268, 0.7998], ["O", "4a", 0.4642, 0.4202, 0.3368], ["O", "4a", 0.4488, 0.3765, 0.6237]], "relaxed_in": "r²SCAN", "starting_structure": "a calculated one from the Materials Project"}, "values": {"gap_slope_with_pressure_meV_per_GPa": null, "gap_slope_with_log_volume_eV": null, "least_direct_gap_slope_with_log_volume_eV": null, "hydrostatic_bulk_modulus_GPa": null}, "ground_state": {"method": "r²SCAN", "program": "dft", "energy_above_hull_meV_per_atom": 23, "band_gap_eV": 3.29, "magnetic_order": "none"}, "notes_on_the_results": {"notes": ["Under pressure the structure rearranges, with atoms moving by up to 0.14 Å, so the numbers that follow may be far off, and don't count as results. With 2% less and more volume (steps of 0.02 in ln V), and the shape and atoms relaxed, the pressure changes by +1.10 and −1.12 GPa, which is a bulk modulus of 55.7 GPa. Each 1% of volume changes a by 0.15%, b by 0.00% and c by 0.49%, and the angles too. The r²SCAN gap changes by +37 meV when squeezed and by −37 meV when stretched, so dE/d ln V is −1.85 eV and dE/dP is 33.2 meV per GPa. The least direct gap changes by +38 meV when squeezed and by −40 meV when stretched, so its dE/d ln V is −1.94 eV and its dE/dP is 34.8 meV per GPa.", "Its elastic constants didn't settle whether the structure is mechanically stable, and these results are for it with its symmetry kept."]}, "run_times": {"this_property": ["r²SCAN relaxation in a fixed cell, 7 runs (34 atoms, 96 k-points): from 45 s (3 steps) to 1.9 min (5 steps) on 16 vCPUs, summing to 9.6 min.", "r²SCAN single point with band energies, 3 runs (34 atoms): from 18 s (24 k-points, bands at 32 k-points) to 20 s (3×3×3 k-mesh, bands at 34 k-points) on 16 vCPUs (AMD EPYC), summing to 56 s.", "Together these used 2.8 vCPU-hours."]}}